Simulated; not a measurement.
{"formula": "V2Co21B6", "space_group": "Fm-3m", "property": "magnetic moments under pressure", "method": {"name": "r²SCAN, from cells of slightly less and more volume with the shape and atoms relaxed, at 0 K", "program": "dft", "known_error": "In our tests of r²SCAN on three strongly magnetic metals, the net moment's fall with pressure was within 12% of the measured one in two of them, but three times too small in YFe₂, and in 29 crystals whose d ln m/d ln V was 1 or more, another meta-GGA found no magnetic order in half, and typically differed by a factor of two in the rest."}, "notes": ["The remaining notes are on the crystal's structure and ground state.", "r²SCAN puts the magnetic metals Cr, Fe and Co too low in energy beside many of their compounds, so one that has been made can seem unstable, most of all where that element is among its competing phases.", "r²SCAN can give a metal moments that are too large, or that the real one lacks, and can choose the wrong order."], "structure": {"cell": {"a": 10.367}, "sites": [["V", "8c", 0.25, 0.25, 0.25], ["Co", "4a", 0, 0, 0], ["Co", "32f", 0.3803, 0.3803, 0.3803], ["Co", "48h", 0, 0.1712, 0.1712], ["B", "24e", 0.2753, 0, 0]], "relaxed_in": "r²SCAN", "starting_structure": "a calculated one from the Materials Project"}, "values": {"log_moment_slope_with_log_volume": 1.92, "hydrostatic_bulk_modulus_GPa": 234}, "ground_state": {"method": "r²SCAN", "program": "dft", "energy_above_hull_meV_per_atom": 40, "magnetic_order": "ferrimagnetic"}, "notes_on_the_results": {"notes": ["With 2% less and more volume (steps of 0.02 in ln V), and the shape and atoms relaxed, in the same magnetic order, the pressure changes by +4.83 and −4.52 GPa, which is a bulk modulus of 234 GPa.", "The integral of the spin density's size, which is 1.16 μB per atom, changes by −4.06% when squeezed and by +3.64% when stretched, so d ln m/d ln V is 1.92. The net moment changes by −0.828 and +0.619 μB per formula unit."]}, "run_times": {"this_property": ["r²SCAN relaxation in a fixed cell, 3 runs (29 atoms, 7×7×7 k-mesh, spin-polarised): from 49 s (3 steps) to 65 s (4 steps) on 16 vCPUs (AMD EPYC), summing to 2.9 min."]}}